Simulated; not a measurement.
{"formula": "TaNb5Ir2", "space_group": "P-4m2", "property": "optical response and colour of a metal", "method": {"name": "r²SCAN", "program": "dft", "known_error": "In our tests on 21 metals, its reflectance near 633 nm missed the measured one by 4 percentage points in the median, but by 19 to 28 in copper, TiN and AuAl₂, and in an earlier test by 38 in VN."}, "notes": ["The spectrum is that of independent particles, without local fields or spin–orbit coupling. The free electrons' damping isn't calculated, but taken as 0.1 eV. The transitions between bands are smeared by 0.1 eV, and their lifetimes, which would smooth peaks and dips, are left out.", "A reflectance is a flat surface's at normal incidence, and the colour is that of its mirror reflection in daylight. They and ε are means over polarisations. The film is free-standing and has that mean ε, and the sunlight is AM1.5G. The sphere is far smaller than the wavelength, and a value for a range is a mean over photon energy.", "The lowest plasmon is taken as the first energy at which ε₁ rises through zero with an ε₂ under 2, or under 5 if that zero is sharp. The strongest peak of energy loss can lie far higher. Over 8 eV ε₁ often grazes zero, so the plasmon can be many eV wide, and another zero could have counted. Its energy hasn't been tested against measurement."], "values": {"unscreened_plasma_energy_of_free_electrons_eV": 4.05, "polarisation_of_plasmon_and_onset": "none, as they are those of the mean ε", "lowest_plasmon_eV": 16.12, "interband_onset_eV": null, "reflectance_percent": {"450 nm": 62, "550 nm": 64, "633 nm": 65, "650 nm": 65}, "permittivity_at_633_nm": {"ε1": -3.3, "ε2": 38}, "interband_ε2": {"0.5 eV": 78, "0.75 eV": 73, "1 eV": 65, "1.25 eV": 44, "1.5 eV": 42, "2 eV": 37, "3 eV": 21, "5 eV": 13}, "plasmonic_quality_−ε1/ε2_at_633_nm": 0.09, "colour_CIELAB": {"L*": 84, "a*": -1, "b*": 1, "C*": 1}, "sunlight_absorbed_by_an_opaque_piece_percent": 34, "daylight_through_a_10_nm_film_percent": 11, "width_of_hyperbolic_range_eV": 0.0, "absorption_of_a_small_sphere_in_water_um2_per_um3": {"400 to 700 nm": 9.3, "700 to 1350 nm": 3.0}, "mean_interband_ε2_from_800_to_2500_nm": 59}, "structure": {"cell": {"a": 5.139, "c": 5.167}, "sites": [["Ta", "1a", 0, 0, 0], ["Nb", "1d", 0, 0, 0.5], ["Nb", "4k", 0.2496, 0.5, 0.2497], ["Ir", "2g", 0, 0.5, 0.7521]], "relaxed_in": "r²SCAN", "starting_structure": "a calculated one from the Open Quantum Materials Database"}, "ground_state": {"method": "r²SCAN", "program": "dft", "energy_above_hull_meV_per_atom": 0, "magnetic_order": "none"}, "notes_on_the_results": {"notes": ["The free electrons' plasma energy is 4.05 eV (4.1 across c and 4.0 along c). The mean ε₁ first rises through zero at 0.52 eV, but with an ε₂ of 88 that is too damped to count as a plasmon. The lowest zero that is sharp, or has little loss, is the plasmon at 16.12 eV.", "Up to 8 eV, the mean ε₂ of the transitions between bands has a local peak of 13 at 5.0 eV. It is already over 1 at 0.3 eV, the lowest energy that is looked at, so no onset is given. A clear window, in which it stays under 1 just above the plasmon, is looked for only where the plasmon lies under 5 eV.", "The absorption of a small sphere of it in water has no strong, clear peak between 0.5 and 5 eV, but rises to 39 μm² per μm³ by 5 eV. The sphere's plasmon needs ε₁ near −3.5 and a small ε₂.", "From 4.67 eV to 4.92 eV, ε₁ is negative for one polarisation and positive for another. But to count as hyperbolic it has to be larger in size than ε₂ in both, and no such range is 0.05 eV wide. Within that stretch it comes nearest at 4.84 eV, where ε is −0.87 + 13i across c and 0.93 + 13i along c."]}, "run_times": {"this_property": ["r²SCAN single point with independent-particle optics (8 atoms, 432 k-points, 139 bands, k·p interpolation between the k-points): 62 s on 4 vCPUs (AMD EPYC)."]}}